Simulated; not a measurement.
{"formula": "Zr2InC", "space_group": "P6_3/mmc", "property": "relaxed structure and ground state", "method": {"name": "MS2", "program": "VASP 6.6.1", "in_general": "The crystal is relaxed with density functional theory in VASP, a plane-wave PAW code, using MS2, a meta-GGA functional, with spin. DFT starts from a learned potential's guess (PET-MAD or PET-OMat) where that lies near the starting structure, and from the starting structure too where the guess goes far. A few collinear magnetic orders are tried wherever a moment survives, and the relaxation keeps the starting symmetry unless such an order lowers it. All this is at 0 K, for perfectly ordered crystals, without zero-point energy, spin–orbit coupling, a Hubbard U or long-range dispersion forces. VASP gives the energies, forces and stresses, and our own optimiser moves the atoms and the cell, with the stress corrected for the finite cutoff. In our tests, runs on one structure settled in states up to 0.17 eV per atom apart, and volumes were up to 8% too small."}, "values": {"volume_Å3_per_atom": 18.16, "density_g_per_cm3": 7.07, "formation_energy_eV_per_atom": -0.78, "band_gap_eV": 0.0, "magnetic_order": "none"}, "structure": {"cell": {"a": 3.347, "c": 14.972}, "sites": [["Zr", "4f", "1/3", "2/3", 0.5826], ["In", "2c", "1/3", "2/3", 0.25], ["C", "2a", 0, 0, 0]], "relaxed_in": "MS2", "starting_structure": "a calculated one from the Materials Project", "before_relaxation": {"space_group": "P6_3/mmc", "cell": {"a": 3.363, "c": 15.034}, "sites": [["Zr", "4f", "1/3", "2/3", 0.5823], ["In", "2c", "1/3", "2/3", 0.25], ["C", "2a", 0, 0, 0]]}}, "notes_on_the_results": {"notes": ["Relaxed Zr₂InC: space group P6_3/mmc, 8 atoms in the primitive cell, 18.16 Å³ per atom, 7.07 g/cm³", "Neighbours: Zr has 3 C at 2.29 Å, 9 Zr (3 at 3.14 and 6 at 3.35 Å) and 3 In at 3.16 Å. In has 6 Zr at 3.16 Å and 6 In at 3.35 Å [anticuboctahedron]. C has 6 Zr at 2.29 Å [CZr₆ octahedron, angles 86 to 94°].", "Formation energy: −0.780 eV per atom, from hcp Zr (space group P6_3/mmc), tetragonal In (space group I4/mmm) and graphite (space group P6_3/mmc).", "Magnetism: no moments. No lower state came from starting with parallel spins.", "Band gap (MS2): none, so it is a metal. Its electrons could fill whole bands, but these overlap the next by at least 1.96 eV. The density of states at the Fermi level, averaged over about 0.1 eV, is 0.28 per eV per atom."]}, "run_times": {"this_calculation": ["VASP, MS2 single point, 4 runs (8 atoms): from 1.9 min (300 k-points, light settings) to 5.1 min (72 k-points, spin-polarised, light settings) on 4 vCPUs (AMD EPYC), summing to 16 min.", "The learned potential PET-OMat, finite-difference Hessian to precondition DFT's relaxation, 2 runs (8 atoms): 8 to 14 s each on 4 vCPUs.", "VASP, MS2 relaxation (8 atoms, 162 k-points, 4 steps): 9.4 min on 4 vCPUs (AMD EPYC).", "VASP, MS2 relaxation (8 atoms, 432 k-points, 3 steps): 3.7 min on 16 vCPUs (Intel Xeon).", "VASP, MS2 single point with band energies (8 atoms, 432 k-points, bands at 96 k-points): 3.2 min on 16 vCPUs (Intel Xeon).", "Together these used 3.6 vCPU-hours."]}}